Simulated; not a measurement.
{"formula": "Ca2Ru2Si2C", "space_group": "C2/m", "property": "band gap", "method": {"name": "HSE06, without phonons or spin–orbit coupling", "program": "dft", "known_error": "In our tests HSE06 closed several narrow gaps, of up to 0.3 eV, and an optical one of 0.75 eV. A zero can also be false where the real crystal has a lower symmetry."}, "structure": {"cell": {"a": 10.929, "b": 4.084, "c": 7.118, "beta": 130.2}, "sites": [["Ca", "4i", 0.4322, 0, 0.163], ["Ru", "4i", 0.2017, 0, 0.3105], ["Si", "4i", 0.1549, 0, 0.5961], ["C", "2a", 0, 0, 0]], "relaxed_in": "r²SCAN", "starting_structure": "a calculated one from the Alexandria database"}, "values": {"band_gap_eV": 0.0}, "ground_state": {"method": "r²SCAN", "program": "dft", "energy_above_hull_meV_per_atom": 24, "band_gap_eV": 0.0, "magnetic_order": "none"}, "run_times": {"this_property": ["HSE06 single point with band energies (7 atoms, 144 k-points, bands at 8 k-points): 20 s on 16 vCPUs (AMD EPYC)."]}}